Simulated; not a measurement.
{"formula": "HoZnIn", "space_group": "P6_3/mmc", "property": "electric field gradients and quadrupole couplings", "method": {"name": "r²SCAN", "program": "our DFT code", "known_error": "In our tests on 74 crystals, 83 quadrupole couplings of various elements lay typically 10% from the measured ones, and within 25% four times in five, though small ones can be far off."}, "notes": ["The gradients are for atoms at rest. Vzz is the tensor's principal value of largest size. A coupling is the size of eQVzz/h, for the isotope's tabulated quadrupole moment Q (Stone, IAEA, INDC(NDS)-0833, 2021).", "Spin–orbit coupling is left out, which can move the gradients at and beside In. In our tests it moved some heavy elements' by next to nothing, and Bi's in Bi₂Se₃ by over half.", "In our tests on five metals of lanthanides with 4f in the core, each relaxed in both codes, our DFT code's and VASP's gradients at atoms other than the lanthanide and Pt differed by up to a quarter, and small ones and their asymmetries by more.", "Any hyperfine field from the 4f moments of Ho is left out.", "The remaining notes are on the crystal's structure and ground state.", "Ho is calculated as trivalent, with its 4f electrons held in the core, so their moment and levels are left out. Its PAW file is pslibrary's, regenerated with an added f projector that was set by agreement with VASP."], "caution": "Some of these results are doubtful; see the notes after them.", "structure": {"cell": {"a": 4.604, "c": 7.225}, "sites": [["Ho", "2a", 0, 0, 0], ["Zn", "2c", "1/3", "2/3", 0.25], ["In", "2d", "1/3", "2/3", 0.75]], "relaxed_in": "r²SCAN", "starting_structure": "a calculated one from the Materials Project"}, "values": {"sites": {"Ho": {"Vzz_1e21_V_per_m2": null}, "Zn": {"Vzz_1e21_V_per_m2": 5.33, "asymmetry": 0.0, "isotope": "67Zn", "quadrupole_coupling_size_MHz": 15.7, "highest_NQR_line_MHz": 4.71}, "In": {"Vzz_1e21_V_per_m2": 8.21, "asymmetry": 0.0, "Vzz_axis": "along c", "isotope": "115In", "quadrupole_coupling_size_MHz": 153, "highest_NQR_line_MHz": 25.5}}}, "ground_state": {"method": "r²SCAN", "program": "our DFT code", "energy_above_hull_meV_per_atom": 0, "magnetic_order_without_4f_moments": "none"}, "notes_on_the_results": {"notes": ["In 10²¹ V/m², Vzz comes out as −8.05 (asymmetry 0.00) at Ho. That isn't given as a value, since the 4f electrons are frozen as a round shell, which leaves out their own gradient.", "By Löwdin's projections, In's p orbital along the axis of Vzz holds 0.97 electrons, and the two across it 1.03 each on average. These counts move charge from anions to cations, so they compare only between sites with like neighbours, and to about 0.03 electron. In our tests an imbalance of under 0.2 electron followed the gradient poorly.", "At Zn, a coarser mesh of k-points may change the gradient by up to a quarter, or by 0.04 × 10²¹ V/m² where it is small.", "The remaining notes are on the crystal's structure and ground state.", "Learned potentials relaxed some other structures of this formula and put them higher, and DFT didn't calculate them, so one may still be lower."]}, "run_times": {"this_property": ["Our DFT code, r²SCAN single point with electric field gradients (6 atoms, 3,888 k-points): 10 s on 16 vCPUs (AMD EPYC).", "Our DFT code, r²SCAN single point with electric field gradients (6 atoms, 1,764 k-points): 10 s on 4 vCPUs (AMD EPYC).", "Our DFT code, r²SCAN single point (6 atoms, 847 k-points): 9 s on 4 vCPUs (AMD EPYC).", "Together these used 3.9 vCPU-minutes."]}}